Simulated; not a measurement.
{"formula": "Hf3N4", "space_group": "C2/m", "property": "Seebeck coefficient against doping and temperature", "of": {"carriers": "electrons"}, "method": {"name": "Boltzmann equation at a constant relaxation time, on r²SCAN's bands with spin–orbit coupling", "program": "The DFT code and BoltzTraP2 26.3.1", "known_error": "In our only tests with gaps over 1 eV in r²SCAN, on three oxides and TiCoSb, whose gaps reach 2.2 eV, it fell short of all 14 measured coefficients, typically by a third."}, "notes": ["BoltzTraP2 interpolated the bands from 641 k-points that symmetry leaves distinct, and misses further points near the edges by about 1 meV.", "Each mass is that of one parabolic band with as many electrons and the same conductivity or Seebeck coefficient.", "The values without an axis are for grains of all orientations side by side. In so low a symmetry the axes are the conductivity's principal ones, which are found anew at each doping and temperature.", "While one sign of carrier conducts, the coefficient depends on how the relaxation time changes with energy, and not on its length. The second set of values has scattering in proportion to the density of states, which in doped crystals missed measurements by more, nearly always falling short, and sometimes had the wrong sign.", "The highest power factor is sought among the dopings of 10¹⁷ to 10²¹ per cm³ that give the coefficient the carriers' own sign, and leave the Fermi level within 0.5 eV of the gap.", "Doping only moves the Fermi level in the static crystal's bands, which is crude at 10²¹ per cm³. Phonon drag and polarons are left out, and whether the crystal can be so doped or so heated isn't calculated.", "The remaining notes are on the crystal's structure and ground state.", "The gap in r²SCAN is typically 20 to 30% too narrow, by our tests."], "structure": {"cell": {"a": 10.579, "b": 3.201, "c": 5.631, "beta": 105.48}, "sites": [["Hf", "2a", 0, 0, 0], ["Hf", "4i", 0.2272, 0, 0.7262], ["N", "4i", 0.1547, 0, 0.3401], ["N", "4i", 0.3799, 0, 0.1098]], "relaxed_in": "r²SCAN", "starting_structure": "a calculated one from the Open Quantum Materials Database"}, "values": {"net_doping_per_cm3": [1e+18, 1e+19, 1e+20, 1e+21], "seebeck_coefficient_microvolt_per_K": {"300 K": [-509, -312, -130, -27], "600 K": [-588, -390, -198, -55], "900 K": [-630, -437, -242, -81]}, "seebeck_coefficient_with_scattering_by_density_of_states_microvolt_per_K": {"300 K": [-464, -271, -107, -8], "600 K": [-552, -355, -166, -26], "900 K": [-595, -398, -204, -45]}, "seebeck_coefficient_by_axis_microvolt_per_K": {"best conducting": {"300 K": [-512, -315, -131, -30], "600 K": [-590, -392, -199, -58], "900 K": [-635, -439, -245, -84]}, "second": {"300 K": [-504, -308, -126, -31], "600 K": [-584, -386, -195, -59], "900 K": [-625, -436, -242, -85]}, "third": {"300 K": [-497, -302, -128, 4], "600 K": [-581, -384, -191, -4], "900 K": [-605, -420, -223, -33]}}, "conductivity_over_relaxation_time_1e18_per_ohm_m_s": {"300 K": [0.047, 0.47, 4.5, 37], "600 K": [0.044, 0.44, 4.3, 36], "900 K": [0.042, 0.42, 4.1, 35]}, "conductivity_over_relaxation_time_by_axis_1e18_per_ohm_m_s": {"best conducting": {"300 K": [0.093, 0.93, 9.2, 77], "600 K": [0.09, 0.9, 8.8, 76], "900 K": [0.086, 0.86, 8.5, 74]}, "second": {"300 K": [0.034, 0.34, 3.2, 26], "600 K": [0.031, 0.31, 3.0, 25], "900 K": [0.029, 0.29, 2.9, 25]}, "third": {"300 K": [0.014, 0.14, 1.2, 7.7], "600 K": [0.012, 0.12, 1.2, 6.9], "900 K": [0.011, 0.11, 1.1, 6.2]}}, "undoped_seebeck_coefficient_microvolt_per_K": {"900 K": -143}, "undoped_seebeck_coefficient_with_scattering_by_density_of_states_microvolt_per_K": {"900 K": -552}, "undoped_seebeck_coefficient_by_axis_microvolt_per_K": {"best conducting": {"900 K": -413}, "second": {"900 K": 152}, "third": {"900 K": 260}}, "undoped_conductivity_over_relaxation_time_1e18_per_ohm_m_s": {"900 K": 0.0044}, "undoped_conductivity_over_relaxation_time_by_axis_1e18_per_ohm_m_s": {"best conducting": {"900 K": 0.0072}, "second": {"900 K": 0.004}, "third": {"900 K": 0.0019}}, "undoped_carriers_of_each_sign_per_cm3": {"900 K": 6.3e+16}, "fermi_level_above_the_conduction_band_bottom_eV": {"300 K": [-0.09, -0.03, 0.06, 0.33], "600 K": [-0.23, -0.11, 0.03, 0.32], "900 K": [-0.39, -0.21, -0.02, 0.31]}, "conductivity_mass_in_electron_masses": {"300 K": [0.6, 0.6, 0.62, 0.77], "600 K": [0.63, 0.64, 0.65, 0.78], "900 K": [0.67, 0.67, 0.68, 0.81]}, "seebeck_mass_in_electron_masses": {"300 K": [1.1, 1.1, 1.1, 0.91], "600 K": [1.0, 1.0, 1.0, 0.92], "900 K": [1.0, 1.0, 0.98, 0.94]}, "highest_power_factor_over_relaxation_time_1e10_W_per_m_K2_s": {"300 K": 7.7, "600 K": 18, "900 K": 29}, "doping_at_that_power_factor_per_cm3": {"300 K": 7e+19, "600 K": 2e+20, "900 K": 3e+20}, "seebeck_coefficient_at_that_power_factor_microvolt_per_K": {"300 K": -155, "600 K": -156, "900 K": -155}, "gap_of_these_bands_eV": 1.31}, "ground_state": {"method": "r²SCAN", "program": "dft", "energy_above_hull_meV_per_atom": 0, "magnetic_order": "none"}, "notes_on_the_results": {"notes": ["The bands have a gap of 1.31 eV, against a gap of 1.30 eV without spin–orbit coupling.", "Within 0.3 eV of their bottom, the conduction bands have minima at a point near k = (0.92, 0, −0.32) (2 valleys). Here k is in the reciprocal axes of the conventional cell. Valleys with a barrier of under 15 meV between them count as one.", "The undoped values hang on the gap, and the coefficient above all on the assumption that electrons and holes have the same relaxation time. At 900 K they hold only for a perfect crystal, since a real one's defects can outnumber so few carriers. At 300 and 600 K the gap is too wide for the sums to give them."]}, "run_times": {"this_property": ["r²SCAN+SOC single point with band energies, 3 runs (7 atoms, 108 k-points): from 16 s (bands at 121 k-points) to 23 s (bands at 258 k-points) on 16 vCPUs (AMD EPYC), summing to 59 s.", "BoltzTraP2, band interpolation and Boltzmann transport (7 atoms, 4 bands, 641 irreducible k-points): 12 s on 4 vCPUs (AMD EPYC).", "BoltzTraP2, band interpolation and search for valleys (7 atoms, 4 bands, 641 irreducible k-points): 9 s on 4 vCPUs (AMD EPYC).", "Together these used 17 vCPU-minutes."]}}